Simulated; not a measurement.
{"formula": "BeSiN2", "space_group": "Pna2_1", "property": "surface energy and band edges", "of": {"face": "(1 1 0)", "terminations": ["BeN, with SiN at 0.31 Å beneath it as cut", "BeN, with BeN at 0.32 Å beneath it as cut"]}, "method": {"name": "r²SCAN on a slab", "program": "dft"}, "notes": ["The cut breaks 11.3 Be–N (1.76 to 1.78 Å) and 5.6 Si–N (1.73 to 1.74 Å) bonds per nm², for the two new faces together.", "The slab's two sides differ, so its energy and stress are their means, and any pair of numbers is in the order of the terminations.", "The slab is bare and stoichiometric. A learned potential (PET-OMat) chose its cut.", "The remaining notes are on the crystal's structure and ground state.", "The gap in r²SCAN is typically 20 to 30% too narrow, by our tests."], "caution": "Some of these results are doubtful; see the notes after them.", "structure": {"cell": {"a": 4.971, "b": 5.741, "c": 4.673}, "sites": [["Be", "4a", 0.083, 0.1252, 0], ["Si", "4a", 0.0851, 0.625, -0.0003], ["N", "4a", 0.0847, 0.1281, 0.3795], ["N", "4a", 0.079, 0.6221, 0.374]], "relaxed_in": "r²SCAN", "starting_structure": "a measured one from the Crystallography Open Database", "slab": {"atoms": 80, "thickness_A": 18.8, "surface_cell": {"a": 4.67, "b": 7.59, "gamma": 90.0}}}, "values": {"mean_surface_energy_J_per_m2": null, "ionisation_energy_eV": null, "electron_affinity_eV": null}, "ground_state": {"method": "r²SCAN", "program": "dft", "energy_above_hull_meV_per_atom": 0, "magnetic_order": "none"}, "notes_on_the_results": {"notes": ["As cut, the slab has an electric field inside, from a polar cut or from charge that passes between its sides, and it wasn't relaxed. Another termination of this face needn't have one. Such a field tilts a slab's levels, and makes its energy depend on its thickness. So its figures are unreliable, and none is given as a value."], "on_the_method": {"known_error": "None applies, since it gives no value."}}, "run_times": {"this_property": ["The learned potential PET-OMat, first guess at the structure, which DFT may not use (16 atoms): 15 s on 4 vCPUs (AMD EPYC).", "The learned potential PET-OMat, screening and relaxations of candidate slabs, 4 runs (at most 128 atoms): from 53 s (1 face) to 6.6 min (13 faces) on 16 vCPUs (AMD EPYC), summing to 12 min.", "r²SCAN relaxation in a fixed cell, 6 runs (cell with vacuum): from 37 s (32 atoms, 16 k-points, 4 steps) to 68 s (80 atoms, 12 k-points, 4 steps) on 16 vCPUs, summing to 5.2 min.", "r²SCAN single point, 7 runs: from 13 s (16 atoms, 100 k-points) to 65 s (32 atoms, 25 k-points, cell with vacuum) on 4 vCPUs (Intel Xeon), summing to 3.6 min.", "r²SCAN single point, 8 runs: from 10 s (48 atoms, 15 k-points, cell with vacuum) to 5.5 min (80 atoms, 96 k-points, cell with vacuum) on 16 vCPUs, summing to 9.2 min.", "r²SCAN single point with band energies, 3 runs (cell with vacuum): from 41 s (48 atoms, 25 k-points, bands at 38 k-points) to 2.1 min (80 atoms, 15 k-points, bands at 22 k-points) on 16 vCPUs (AMD EPYC), summing to 4.6 min.", "r²SCAN single point with band energies (16 atoms, 54 k-points, bands at 1 k-point): 11 s on 4 vCPUs (Intel Xeon).", "HSE06 single point with band energies (16 atoms, 54 k-points, bands at 3 k-points): 19 s on 16 vCPUs (AMD EPYC).", "HSE06 single point, 3 runs (cell with vacuum): from 40 s (32 atoms, 9 k-points) to 2.5 min (48 atoms, 9 k-points) on 16 vCPUs (AMD EPYC), summing to 5.3 min.", "Together these used 10 vCPU-hours.", "These runs were for 4 cuts of its faces together."]}}